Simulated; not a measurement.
{"series": "AlH(CH3)2Br* → AlH(CH3)Br* + CH3*, on the clean faces of conductors", "what_changes": "the face", "about": "These values are gathered from the members' own records, and the series may have further members that aren't given here. A pair of members is compared in the methods that have both. The methods disagree on it if two put it in opposite orders, each by more than any stated margin, and it's otherwise too close to tell if one is within that margin. Signs are counted likewise. A percentage is null where the mean size is within the margin. Agreement between methods doesn't show that they're right.", "quantities": [{"quantity": "the reaction's energy, in eV", "methods_and_checks": ["Plane-wave PAW DFT. rev-vdW-DF2 made the structures and vibrations, from starts that learned potentials proposed, and r²SCAN+rVV10, optB88-vdW and RPBE are single points on those structures. optB88-vdW is close kin to rev-vdW-DF2, so their agreement shows little, and RPBE has no dispersion, so it binds large fragments too weakly. A star marks what is adsorbed. Each fragment is alone in its cell on a clean face, where a film that grows is crowded and rough. Energies are electronic, with no zero-point energy unless they say so. Against 9 binding energies of H, O and small molecules on Ru, Rh and Ir, derived from measurements, the mean absolute error was 0.33 eV (29% of the mean size) in rev-vdW-DF2, 0.49 (43%) in r²SCAN+rVV10, 0.33 (29%) in optB88-vdW and 0.29 (25%) in RPBE. In rev-vdW-DF2, all of them were too strong. RPBE's error is mostly that of NH₃ and two alkanes, which it binds too weakly or not at all. In rev-vdW-DF2, 7 differences between them of over 0.2 eV (0.61 on average) were 25% off, and 100% had the right sign. So rev-vdW-DF2 missed our pass mark (0.2 eV and 25%, with differences under 50% off and 85% right in sign). Trends between faces are barely tested. No measured case had a halogen, a precursor or a large ligand, or was on Mo or a compound. In all 26 whole reactions that were checked against tabulated enthalpies (of metal halides, carbonyls and RuO₄), all four methods put the way from the gaseous precursor to the film too far uphill, by a mean 1.6 to 1.9 eV a molecule (47% to 57% of the mean size). Their spread doesn't show this error, and how it's shared among the steps is unknown."], "members": [{"member": "Al₃Sc(111)", "rev-vdW-DF2": -0.02, "r²SCAN+rVV10": -0.08, "optB88-vdW": 0.07, "RPBE": 0.08}, {"member": "Al₃Ta(110)", "rev-vdW-DF2": -0.37, "r²SCAN+rVV10": -0.43, "optB88-vdW": -0.26, "RPBE": -0.24}, {"member": "Al₃Ti(110)", "rev-vdW-DF2": -0.06, "r²SCAN+rVV10": 0.01, "optB88-vdW": -0.09, "RPBE": -0.3}, {"member": "γ-TiAl(110)", "note": "AlH(CH3)2Br* is 0.21 eV higher in rev-vdW-DF2 in the lowest pose found with no bond past the usual limit.", "rev-vdW-DF2": 0.02, "r²SCAN+rVV10": 0.15, "optB88-vdW": -0.08, "RPBE": -0.28}]}, {"quantity": "the barrier, as the rise from the reactants to the highest of them, the top and the products, in eV"}]}